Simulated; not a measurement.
{"formula": "Nd2ScRhO6", "space_group": "P2_1/c", "property": "relaxed structure and formation energy", "method": {"name": "r²SCAN", "program": "our DFT code", "known_error": "On compounds of trivalent lanthanides with 4f in the core in our tests, it missed measured volumes by 1.5% and five formation enthalpies by 0.1 eV per atom on average. Its competing phases and elements may have used any of our builds. Put on one zero, their energies agreed within 0.13 meV per atom in nine of ten, but about one magnetic run in fifty ended in another state."}, "notes": ["A learned potential took the relaxation's first steps, and DFT finished it. No distortion of lower symmetry was looked for, except any that an order of spins or orbitals brings, so the crystal may be unstable against one.", "The hull is built from a list of measured and predicted phases of these elements, in the same method. Most of those were relaxed by a learned potential and then loosely by DFT, which in a few left the potential's cell as it was.", "A label such as O1 counts that element's sites, in the structure's order.", "The formation energy is relative to double hcp Nd, hcp Sc (ferromagnetic in r²SCAN, unlike the real metal; the moments lower that metal by about 40 meV per Sc atom), fcc Rh and O₂ molecules.", "Our list of phases has no other structure of this formula, so none was compared.", "Nd is calculated as trivalent, with its 4f electrons held in the core, so their moment and levels are left out. Its PAW file is pslibrary's, regenerated with an added f projector that was set by agreement with VASP.", "Holding 4f in the core leaves false steps in formation energy from one lanthanide to the next. In our tests against measurement, and relative to La₂O₃, the sesquioxides in plain r²SCAN are bound too weakly by 0.4 eV for each Pr, 0.25 for Nd and 0.1 for Sm, and too strongly by up to 0.1 for Tb to Er and 0.2 for Tm. Gd's and Lu's, with 4f in the valence, are 0.15 and 0.2 too weak on that scale. The steps are smaller in alloys. The energy above the hull mostly cancels these steps. A frozen 4f shell overstates the lanthanides' contraction. In our r²SCAN tests against measured cells, insulators' volumes were typically 2% too large with Pr or Nd and 1 to 2% too small with Dy to Tm, against 0.5% too large with Y, La or Lu.", "The gap in r²SCAN is usually too narrow, but the 4f levels that are left out, above all Pr's and Tb's, can really lie inside a wide gap, and make the real one narrower still."], "values": {"formation_energy_eV_per_atom": -3.073, "energy_above_hull_meV_per_atom": 0, "band_gap_eV": 2.12, "gap_is_direct": false, "least_direct_gap_eV": 2.17, "density_g_per_cm3": 7.06, "volume_Å3_per_atom": 12.51, "magnetic_order_without_4f_moments": "none", "dimensions_of_bonding": 3, "is_polar": false, "nearest_neighbours_Å": {"Rh–O": 2.05, "Sc–O": 2.07, "Nd–O": 2.35}, "neighbours": {"Nd": "8 O at 2.35 to 2.81 Å [1 more O at 3.26 Å]", "Sc": "6 O (2 at 2.07 and 4 at 2.08 Å) [ScO₆ octahedron]", "Rh": "6 O (2 at 2.05 and 4 at 2.06 Å) [RhO₆ octahedron]", "O1": "1 Rh at 2.05 Å, 1 Sc at 2.07 Å (Rh–O–Sc 147°) and 2 Nd at 2.35 and 2.43 Å", "O2": "1 Rh at 2.06 Å, 1 Sc at 2.08 Å (Rh–O–Sc 148°) and 3 Nd (1 at 2.39, 1 at 2.60 and 1 at 2.81 Å)", "O3": "1 Rh at 2.06 Å, 1 Sc at 2.08 Å (Rh–O–Sc 148°) and 3 Nd (1 at 2.40, 1 at 2.60 and 1 at 2.76 Å)"}, "shortest_distances_of_other_pairs_Å": {"Nd–Rh": 3.2, "Nd–Sc": 3.21, "Nd–Nd": 3.85, "Sc–Rh": 3.95}, "lowest_mixture_of_other_formulas": [{"formula": "NdRhO3", "space_group": "Pnma", "share_of_atoms": 0.5, "formation_energy_eV_per_atom": -2.354, "structure_is_from": "the Materials Project"}, {"formula": "NdScO3", "space_group": "Pnma", "share_of_atoms": 0.5, "formation_energy_eV_per_atom": -3.788, "structure_is_from": "the Materials Project"}], "energy_above_that_mixture_meV_per_atom": -1}, "structure": {"cell": {"a": 5.502, "b": 5.761, "c": 9.564, "beta": 124.36}, "sites": [["Nd", "4e", 0.2677, 0.0614, 0.7505], ["Sc", "2a", 0, 0, 0], ["Rh", "2d", 0.5, 0, 0.5], ["O", "4e", 0.1511, 0.0326, 0.2524], ["O", "4e", 0.2525, 0.702, 0.0524], ["O", "4e", 0.3558, 0.2024, 0.0514]], "relaxed_in": "r²SCAN", "before_relaxation": {"source": "a calculated one from the Alexandria database", "space_group": "P2_1/c", "cell": {"a": 5.537, "b": 5.827, "c": 9.614, "beta": 124.2}, "sites": [["Nd", "4e", 0.2694, 0.0637, 0.7506], ["Sc", "2a", 0, 0, 0], ["Rh", "2d", 0.5, 0, 0.5], ["O", "4e", 0.1456, 0.0366, 0.2522], ["O", "4e", 0.2526, 0.7019, 0.0549], ["O", "4e", 0.3586, 0.2002, 0.0532]]}}, "notes_on_the_results": {"notes": ["Through its 8 O, Nd shares faces with 1 Sc and 1 Rh, edges with 4 Nd, 2 Sc and 2 Rh, and corners with 6 Nd, 1 Sc and 1 Rh. Through its 6 O, Sc shares faces with 2 Nd, edges with 4 Nd, and corners with 2 Nd and 6 Rh. Through its 6 O, Rh shares faces with 2 Nd, edges with 4 Nd, and corners with 2 Nd and 6 Sc.", "No moments survive from a start with parallel spins.", "The band gap is indirect, from the zone-boundary point k = (0.5, 0, 0) to Γ. The least direct gap lies at Γ. Here k is in the reciprocal axes of the conventional cell."]}, "run_times": {"relaxation_and_ground_state": ["The learned potential PET-OMat, first guess at the structure, which DFT may not use (20 atoms): 7 s on 4 vCPUs (AMD EPYC).", "Our DFT code, r²SCAN single point (20 atoms, 36 k-points, spin-polarised): 34 s on 4 vCPUs (Intel Xeon).", "Our DFT code, r²SCAN single point (20 atoms, 150 k-points): 6 s on 16 vCPUs (AMD EPYC).", "Our DFT code, r²SCAN relaxation (20 atoms, 36 k-points, 5 steps): 4 s on 16 vCPUs (AMD EPYC).", "Our DFT code, r²SCAN single point with band energies, 2 runs (20 atoms, 36 k-points): 7 s (bands at 92 k-points) and 8 s (bands at 47 k-points) on 16 vCPUs.", "Our DFT code, r²SCAN single point with band energies (20 atoms, 36 k-points, bands at 17 k-points): 20 s on 4 vCPUs (Intel Xeon).", "Together these used 11 vCPU-minutes."]}}